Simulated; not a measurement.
{"formula": "HfTiCuAu", "space_group": "P4mm", "property": "Mössbauer parameters", "of": {"nucleus": "197Au"}, "method": {"name": "r²SCAN", "program": "dft", "known_error": "Those of linear gold(I) were 11 to 38% too small, and those of square-planar gold(III) up to 1.9 mm/s off, most of all where the measured one is near zero."}, "notes": ["Spin–orbit coupling is left out, which can move the gradients at and beside Hf and Au. In our tests it moved some heavy elements' by next to nothing, and Bi's in Bi₂Se₃ by over half.", "The line was fitted to shifts from −1.47 to +2.45 mm/s, so one outside that range may be further off."], "values": {"sites": {"Au": {"isomer_shift_mm_per_s": null, "quadrupole_splitting_mm_per_s": -1.75, "Vzz_1e21_V_per_m2": -16.5, "asymmetry": 0, "Vzz_axis": "along c (towards a neighbouring Hf)"}}}, "structure": {"cell": {"a": 3.299, "c": 6.146}, "sites": [["Hf", "1a", 0, 0, 0], ["Ti", "1b", 0.5, 0.5, 0.2922], ["Cu", "1b", 0.5, 0.5, 0.7603], ["Au", "1a", 0, 0, 0.5266]], "relaxed_in": "r²SCAN", "starting_structure": "a calculated one from the Alexandria database"}, "ground_state": {"method": "r²SCAN", "program": "dft", "energy_above_hull_meV_per_atom": 42, "magnetic_order": "none"}, "notes_on_the_results": {"notes": ["The parameters are for atoms at rest. Velocities are for the γ ray of 77.3 keV. The splitting has the sign of eQVzz, for the ground level's tabulated quadrupole moment Q of +547 mb (Stone, IAEA, INDC(NDS)-0833, 2021).", "At Au the isomer shift comes out as +5.01 mm/s.", "By Löwdin's projections in the DFT code, Au's d orbitals hold 9.58 electrons, and dxy + dx²−y² − (dxz + dyz)/2 − dz² is +0.05, with z along the axis of Vzz. These counts move charge from anions to cations, so they compare only between sites with like neighbours, and to about 0.03 electron. A positive imbalance makes Vzz more positive, but uneven p orbitals, which aren't counted, often outweigh it.", "The isomer shift is against a source in Pt, from the density at the nucleus by a straight line that is fitted to the measured shifts of 12 sites. It misses those by nearly a fifth of their range, so the shift isn't given as a value."]}, "run_times": {"this_property": ["r²SCAN single point with electric field gradients (4 atoms, 14,976 k-points): 2.8 min on 4 vCPUs (Intel Xeon).", "r²SCAN single point with electric field gradients on a coarser k-mesh as a check (4 atoms, 5,832 k-points): 74 s on 4 vCPUs (Intel Xeon).", "r²SCAN single point (4 atoms, 3,150 k-points): 80 s on 4 vCPUs (Intel Xeon).", "Together these used 21 vCPU-minutes."]}}